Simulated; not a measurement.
{"formula": "CaRh2O4", "space_group": "Fd-3m", "property": "Seebeck coefficient against doping and temperature", "of": {"carriers": "holes"}, "method": {"name": "Boltzmann equation at a constant relaxation time, on r²SCAN's bands with spin–orbit coupling", "program": "The DFT code and BoltzTraP2 26.3.1", "known_error": "In our only tests with gaps over 1 eV in r²SCAN, on three oxides and TiCoSb, whose gaps reach 2.2 eV, it fell short of all 14 measured coefficients, typically by a third."}, "notes": ["BoltzTraP2 interpolated the bands from 66 k-points that symmetry leaves distinct, and misses further points near the edges by about 2 meV.", "Each mass is that of one parabolic band with as many holes and the same conductivity or Seebeck coefficient.", "While one sign of carrier conducts, the coefficient depends on how the relaxation time changes with energy, and not on its length. The second set of values has scattering in proportion to the density of states, which in doped crystals missed measurements by more, nearly always falling short, and sometimes had the wrong sign.", "Doping only moves the Fermi level in the static crystal's bands, which is crude at 10²¹ per cm³. Phonon drag and polarons are left out, and whether the crystal can be so doped or so heated isn't calculated.", "The remaining notes are on the crystal's structure and ground state.", "In our tests on compounds of Rh, Ir, Pd, Pt or Au with oxygen or a halogen, the gap in r²SCAN was typically 30 to 50% narrower than HSE06's, which may itself be too wide."], "caution": "Some of these results are doubtful; see the notes after them.", "structure": {"origin_choice": 2, "cell": {"a": 8.869}, "sites": [["Ca", "8a", 0.125, 0.125, 0.125], ["Rh", "16d", 0.5, 0.5, 0.5], ["O", "32e", 0.2691, 0.2691, 0.2691]], "relaxed_in": "r²SCAN", "starting_structure": "a calculated one from the Open Quantum Materials Database"}, "values": {"net_doping_per_cm3": [1e+18, 1e+19, 1e+20, 1e+21], "seebeck_coefficient_microvolt_per_K": {"300 K": [733, 535, 338, 151], "600 K": [801, 602, 404, 207], "900 K": [806, 641, 443, 246]}, "seebeck_coefficient_with_scattering_by_density_of_states_microvolt_per_K": {"300 K": [672, 474, 278, 101], "600 K": [764, 565, 367, 176], "900 K": [730, 610, 412, 216]}, "conductivity_over_relaxation_time_1e18_per_ohm_m_s": {"300 K": [0.0079, 0.079, 0.78, 6.8], "600 K": [0.005, 0.05, 0.5, 4.5], "900 K": [0.0037, 0.036, 0.36, 3.4]}, "undoped_seebeck_coefficient_microvolt_per_K": {"900 K": -690}, "undoped_seebeck_coefficient_with_scattering_by_density_of_states_microvolt_per_K": {"900 K": -836}, "undoped_conductivity_over_relaxation_time_1e18_per_ohm_m_s": {"900 K": 0.0013}, "undoped_carriers_of_each_sign_per_cm3": {"900 K": 5.6e+16}, "fermi_level_below_the_valence_band_top_eV": {"300 K": [-0.16, -0.1, -0.04, 0.03], "600 K": [-0.38, -0.27, -0.15, -0.02], "900 K": [-0.63, -0.45, -0.27, -0.08]}, "conductivity_mass_in_electron_masses": {"300 K": [3.6, 3.6, 3.6, 4.2], "600 K": [5.6, 5.6, 5.7, 6.2], "900 K": [7.7, 7.7, 7.8, 8.3]}, "seebeck_mass_in_electron_masses": {"300 K": [6.4, 6.4, 6.4, 6.2], "600 K": [5.4, 5.4, 5.4, 5.1], "900 K": [4.9, 4.9, 4.9, 4.7]}, "highest_power_factor_over_relaxation_time_1e10_W_per_m_K2_s": {"300 K": 16, "600 K": 19, "900 K": 21}, "doping_at_that_power_factor_per_cm3": {"300 K": 7e+20, "600 K": 1e+21, "900 K": 1e+21}, "seebeck_coefficient_at_that_power_factor_microvolt_per_K": {"300 K": 174, "600 K": 207, "900 K": 246}, "gap_of_these_bands_eV": 1.61}, "ground_state": {"method": "r²SCAN", "program": "dft", "energy_above_hull_meV_per_atom": 67, "magnetic_order": "none"}, "notes_on_the_results": {"notes": ["The undoped crystal's own electrons and holes change the coefficient by 10 μV/K or more up to 10¹⁸ per cm³ at 900 K, and the second set's often at heavier doping and lower temperature too. Those values hang on the gap, and on giving electrons and holes the same relaxation time. r²SCAN usually makes a gap too narrow. HSE06 gives these bands a gap of 3.12 eV.", "The bands have a gap of 1.61 eV, against a gap of 1.62 eV without spin–orbit coupling.", "Within 0.3 eV of their top, the valence bands have maxima at L (4 valleys), at X (3 valleys, 0.19 eV lower) and at a point near k = (0.81, 0, 0) (6 valleys, 0.25 eV lower). Here k is in the reciprocal axes of the conventional cell. Valleys with a barrier of under 15 meV between them count as one.", "The undoped values hang on the gap, and the coefficient above all on the assumption that electrons and holes have the same relaxation time. At 900 K they hold only for a perfect crystal, since a real one's defects can outnumber so few carriers. At 900 K the coefficient can be tens of μV/K off, since the sums count no state over 18 kT from the Fermi level. At 300 and 600 K the gap is too wide for the sums to give them.", "The highest power factor is sought among the dopings of 10¹⁷ to 10²¹ per cm³ that give the coefficient the carriers' own sign, and leave the Fermi level within 0.5 eV of the gap. At 600 and 900 K it is still rising at one of those limits.", "The remaining notes are on the crystal's structure and ground state.", "The crystal lies 67 meV per atom above another structure of this formula, a measured one (COD 4000544) in space group Pnma."]}, "run_times": {"this_property": ["r²SCAN+SOC single point with band energies, 3 runs (14 atoms, 4×4×4 k-mesh): from 8 s (bands at 16 k-points) to 14 s (bands at 70 k-points) on 16 vCPUs (Intel Xeon), summing to 32 s.", "BoltzTraP2, band interpolation and Boltzmann transport (14 atoms, 19 bands, 66 irreducible k-points): 9 s on 4 vCPUs (AMD EPYC).", "BoltzTraP2, band interpolation and search for valleys (14 atoms, 19 bands, 66 irreducible k-points): 4 s on 4 vCPUs (AMD EPYC).", "Together these used 9.4 vCPU-minutes."]}}